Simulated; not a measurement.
{"formula": "Y4InAlO", "space_group": "Cmcm", "property": "orbital make-up of the electronic states", "method": {"name": "r²SCAN, with Löwdin's projections of the states", "program": "our DFT code", "known_error": "In our tests on 61 crystals, our DFT code and VASP agreed within 0.05 eV on a centre and 1 point on a share nine times in ten, but another choice of orbitals often changes a share by 10 to 60% of itself, and typically moves a centre by 0.1 eV, or by 0.3 for an early metal's d and 0.7 for a metal's p."}, "notes": ["Our DFT code projects the states on free atoms' orbitals, made orthogonal by Löwdin's method, and our own script averages over energy, so counts and shares are approximate.", "A shell's centre is the mean energy of the middle 80% of its filled states, over all its element's atoms, and its marks are the means around their 10% and 90% points. Its count includes its share of the bonds, so a formally empty shell has one too.", "What a shell has below the lowest energy that is counted, as in the 2s bands of N, O and F, is left out, so its count can be short.", "Energies are from the Fermi level, and states are counted down to −12 eV, or −17 for In 5s. A shell may have gaps between its marks, so its centre is a mean and needn't be a level. Weight in a distant band can pull a mark far out, and the centre too.", "Densities of states are of both spins, and are converged to about 5%, except beside narrow peaks and in dips. Those at the Fermi level are averaged over about 0.1 eV, so beside a steep edge they take in its tail.", "The rest of the states lies in shells that aren't named, such as most elements' outer s, or in no orbital, as between the atoms. Most metals' empty p shells aren't projected on, so their neighbours' counts and shares take in part of that weight.", "The d shell of Y is wide enough to take in part of the neighbours' states, so its weight in the filled states and at the Fermi level can be too high.", "These states are calculated without spin–orbit coupling, which would split In 5p."], "structure": {"cell": {"a": 6.514, "b": 16.293, "c": 6.514}, "sites": [["Y", "4c", 0, 0.0771, 0.25], ["Y", "4c", 0, 0.4167, 0.25], ["Y", "8d", 0.25, 0.25, 0], ["In", "4c", 0, 0.6108, 0.25], ["Al", "4c", 0, 0.8848, 0.25], ["O", "4c", 0, 0.2552, 0.25]], "relaxed_in": "r²SCAN", "starting_structure": "a calculated one from the Alexandria database"}, "values": {"filled_shells": {"Y 4d": {"electrons_per_atom": 1.8, "centre_eV": -2.1, "lower_mark_eV": -6.0, "upper_mark_eV": -0.6}, "In 5s": {"electrons_per_atom": 1.2, "centre_eV": -5.7, "lower_mark_eV": -6.6, "upper_mark_eV": -4.0}, "In 5p": {"electrons_per_atom": 2.7, "centre_eV": -1.5, "lower_mark_eV": -2.9, "upper_mark_eV": -0.6}, "Al 3p": {"electrons_per_atom": 2.6, "centre_eV": -1.42, "lower_mark_eV": -2.7, "upper_mark_eV": -0.6}, "O 2p": {"electrons_per_atom": 4.9, "centre_eV": -6.12, "lower_mark_eV": -6.9, "upper_mark_eV": -5.3}}, "states_at_the_fermi_level_per_eV_per_atom": 0.24, "mean_states_per_eV_per_atom_in_ranges_from_the_fermi_level": {"−1.5 to 0 eV": 0.68, "−0.3 to 0 eV": 0.22, "0 to 0.3 eV": 0.65, "0 to 1.5 eV": 0.78}, "shares_at_the_fermi_level_percent": {"Y 4d": 70, "Al 3p": 11, "In 5p": 10, "O 2p": 1, "In 5s": 1, "the rest": 8}, "states_at_the_fermi_level_per_eV_per_atom_of_its_element": {"Y 4d": 0.29, "In 5s": 0.011, "In 5p": 0.17, "Al 3p": 0.18, "O 2p": 0.015}}, "ground_state": {"method": "r²SCAN", "program": "our DFT code", "energy_above_hull_meV_per_atom": 75, "magnetic_order": "none"}, "notes_on_the_results": {"notes": ["Within 1.5 eV of the Fermi level the density of states, per eV and atom and averaged over about 0.1 eV, is highest (1.43) at −1.05 eV. It stays above half of that from −1.23 to −0.58 eV. Within 1.5 eV of the Fermi level it is lowest (0.21) at −0.05 eV."]}, "run_times": {"this_property": ["Our DFT code, r²SCAN single point with density of states (14 atoms, 6×6×6 k-mesh, 1,210-point k-mesh for the density of states): 37 s on 16 vCPUs (AMD EPYC)."]}}